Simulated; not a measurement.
{"formula": "Co6GeSi", "space_group": "P4/mmm", "property": "band gap", "method": {"name": "HSE06, without phonons or spin–orbit coupling", "program": "dft", "known_error": "In our tests HSE06 closed several narrow gaps, of up to 0.3 eV, and an optical one of 0.75 eV. A zero can also be false where the real crystal has a lower symmetry."}, "notes": ["The remaining notes are on the crystal's structure and ground state.", "r²SCAN puts the magnetic metals Cr, Fe and Co too low in energy beside many of their compounds, so one that has been made can seem unstable, most of all where that element is among its competing phases.", "r²SCAN can give a metal moments that are too large, or that the real one lacks, and can choose the wrong order."], "caution": "The crystal's structure or ground state is in some doubt; see the notes after the results.", "values": {"band_gap_eV": 0.0}, "structure": {"cell": {"a": 3.949, "c": 5.741}, "sites": [["Co", "1a", 0, 0, 0], ["Co", "1b", 0, 0, 0.5], ["Co", "4i", 0, 0.5, 0.2598], ["Ge", "1c", 0.5, 0.5, 0], ["Si", "1d", 0.5, 0.5, 0.5]], "relaxed_in": "r²SCAN", "starting_structure": "a guess, made by putting other elements into another crystal's structure, and relaxing or resizing it with learned potentials"}, "ground_state": {"method": "r²SCAN", "program": "dft", "energy_above_hull_meV_per_atom": 40, "band_gap_eV": 0.0, "magnetic_order": "ferromagnetic"}, "notes_on_the_results": {"notes": ["Neither spin has a gap at the Fermi level in HSE06.", "The remaining notes are on the crystal's structure and ground state.", "The crystal's relaxation moved far from the starting structure."]}, "run_times": {"this_property": ["HSE06 single point with band energies (8 atoms, 245 k-points, bands at 13 k-points, spin-polarised): 7.0 min on 16 vCPUs (AMD EPYC).", "HSE06 single point (8 atoms, 245 k-points, spin-polarised): 1.9 min on 16 vCPUs (AMD EPYC).", "Together these used 2.4 vCPU-hours."]}}